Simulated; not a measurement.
{"formula": "AlAm2TaO6", "space_group": "I4/m", "property": "electric field gradients and quadrupole couplings", "method": {"name": "r²SCAN", "program": "dft", "known_error": "In our tests on 74 crystals, none a known magnet or with a U, 83 quadrupole couplings lay typically 10% from the measured ones, but small ones can be far off, and in four salts with nearly degenerate d orbitals Fe's Mössbauer splittings were mostly 1.6 to 3 times too large."}, "notes": ["The gradients are for atoms at rest. Vzz is the tensor's principal value of largest size. A coupling is the size of eQVzz/h, for the isotope's tabulated quadrupole moment Q (Stone, IAEA, INDC(NDS)-0833, 2021). A site's number counts its element's sites in the structure's order.", "Spin–orbit coupling is left out, which can move the gradients at and beside Am and Ta. In our tests it moved some heavy elements' by next to nothing, and Bi's in Bi₂Se₃ by over half.", "The gradients are those of the magnetic state, whose order, uneven filling of the orbitals or slight distortion can give a site a gradient or an asymmetry that the structure's symmetry forbids. Where it makes a site's atoms differ, the largest is given. An NQR line leaves out the hyperfine field of that order, which would split it.", "The remaining notes are on the crystal's structure and ground state.", "Nearly all the compounds of Am from which the hull is built are copies of like elements' compounds, so a missing competing phase is likelier than usual.", "A partly filled 5f shell has several states in r²SCAN, and a calculation can end in one that is up to 0.1 eV per atom above the lowest, with another gap and another ranking of the magnetic orders. In our tests against measurement, r²SCAN bound trivalent americium too weakly, by about 0.8 eV for each Am atom, and tetravalent by 0.4. So it can make americium divalent where it really isn't.", "The ground state's moments on americium are the spins alone, without the orbital moments that spin–orbit coupling brings. In trivalent americium, the usual kind, the orbital moment cancels the spin, so americium may really have no moment.", "r²SCAN puts the filled 5f levels of americium too high and the empty ones too low, so the real gap may be much wider than r²SCAN's, as it was by 1.5 to 2 eV in our tests of three dioxides.", "The ground state's two gaps alone don't show whether spin–orbit coupling has inverted the bands.", "With spin–orbit coupling a gap in r²SCAN is usually too narrow, unless the bands are inverted, so it needn't be nearer the real one than the gap without.", "r²SCAN can choose the wrong magnetic order, or give one to a crystal that really has none."], "structure": {"cell": {"a": 5.493, "c": 7.842}, "sites": [["Al", "2a", 0, 0, 0], ["Am", "4d", 0, 0.5, 0.25], ["Ta", "2b", 0, 0, 0.5], ["O", "4e", 0, 0, 0.2443], ["O", "8h", 0.2116, 0.2763, 0]], "relaxed_in": "r²SCAN", "starting_structure": "a guess, made by putting other elements into another crystal's structure, with its cell estimated from like compounds, by learned potentials and a fit to DFT's volumes"}, "values": {"sites": {"Al": {"Vzz_1e21_V_per_m2": 0.116, "asymmetry": 0.0, "Vzz_axis": "along c (towards a neighbouring O)", "isotope": "27Al", "quadrupole_coupling_size_MHz": 0.411, "highest_NQR_line_MHz": 0.123}, "Am": {"Vzz_1e21_V_per_m2": null}, "Ta": {"Vzz_1e21_V_per_m2": 0.48, "asymmetry": 0.0, "isotope": "181Ta", "quadrupole_coupling_size_MHz": 36.5, "highest_NQR_line_MHz": 7.83}, "O1": {"Vzz_1e21_V_per_m2": 1.61, "asymmetry": 0.0, "isotope": "17O", "quadrupole_coupling_size_MHz": 0.999, "highest_NQR_line_MHz": 0.3}, "O2": {"Vzz_1e21_V_per_m2": 1.85, "asymmetry": 0.25, "isotope": "17O", "quadrupole_coupling_size_MHz": 1.14, "highest_NQR_line_MHz": 0.339}}}, "ground_state": {"method": "r²SCAN", "program": "dft", "energy_above_hull_meV_per_atom": 0, "magnetic_order": "antiferromagnetic"}, "notes_on_the_results": {"notes": ["In 10²¹ V/m², Vzz comes out as −14.6 (asymmetry 0.00) at Am. That isn't given as a value, since the f shell may be partly filled, and this calculation can't be relied on for which of its orbitals are filled.", "By Löwdin's projections, Al's p orbital along the axis of Vzz holds 0.44 electrons, and the two across it 0.44 each on average. These counts move charge from anions to cations, so they compare only between sites with like neighbours, and to about 0.03 electron. In our tests an imbalance of under 0.2 electron followed the gradient poorly."]}, "run_times": {"this_property": ["r²SCAN single point with electric field gradients (10 atoms, 300 k-points, spin-polarised): 89 s on 4 vCPUs (Intel Xeon).", "r²SCAN single point (10 atoms, 300 k-points, spin-polarised): 1.9 min on 4 vCPUs (Intel Xeon).", "Together these used 14 vCPU-minutes."]}}